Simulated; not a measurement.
{"formula": "Hf2NiCu3In2", "space_group": "P3m1", "property": "plasma frequency and Fermi velocity", "method": {"name": "r²SCAN", "program": "The DFT code and BoltzTraP2 26.3.1", "known_error": "In our tests on 28 metals, its plasma frequencies missed the measured ones by 13% in the median and were mostly too high, most of all in the magnets Fe and FeSn, at 1.7 and 2.6 times the measured."}, "notes": ["BoltzTraP2 interpolated the bands from 202 irreducible k-points. The sums over the Fermi surface are at 300 K, without spin–orbit coupling. The plasma frequency is Drude's, unscreened. All electrons are taken to have one mean free path λ, which isn't calculated. Correlations that make electrons heavier are left out."], "values": {"plasma_frequency_eV": 3.3, "rms_fermi_velocity_1e5_m_per_s": 4.47, "resistivity_times_mean_free_path_1e-16_ohm_m2": 21.6, "lowest_plasma_frequency_eV": 2.39, "highest_plasma_frequency_eV": 3.67, "resistivity_times_mean_free_path_along_best_axis_1e-16_ohm_m2": 18.1, "resistivity_times_mean_free_path_along_worst_axis_1e-16_ohm_m2": 34.9}, "structure": {"cell": {"a": 4.347, "c": 7.925}, "sites": [["Hf", "1a", 0, 0, 0], ["Hf", "1b", "1/3", "2/3", 0.4926], ["Ni", "1a", 0, 0, 0.3333], ["Cu", "1a", 0, 0, 0.6477], ["Cu", "1b", "1/3", "2/3", 0.1535], ["Cu", "1b", "1/3", "2/3", 0.845], ["In", "1c", "2/3", "1/3", 0.253], ["In", "1c", "2/3", "1/3", 0.7522]], "relaxed_in": "r²SCAN", "starting_structure": "a calculated one from the Open Quantum Materials Database"}, "ground_state": {"method": "r²SCAN", "program": "dft", "energy_above_hull_meV_per_atom": 17, "magnetic_order": "none"}, "notes_on_the_results": {"notes": ["The plasma frequency is 3.67 eV in the ab plane and 2.39 along c, with a root mean square of 3.30. On their own k-mesh, these sums have 0.34 states per eV and atom at the Fermi level.", "The resistivity times λ is 18.1 × 10⁻¹⁶ Ω m² in the ab plane and 34.9 along c, with a harmonic mean of 21.6."]}, "run_times": {"this_property": ["r²SCAN single point with band energies (8 atoms, 405 k-points, bands at 76 k-points): 22 s on 4 vCPUs (AMD EPYC).", "r²SCAN single point with band energies, 2 runs (8 atoms, 405 k-points): 14 s (bands at 202 k-points) and 24 s (bands at 320 k-points) on 16 vCPUs (AMD EPYC).", "BoltzTraP2, band interpolation and Boltzmann transport, 2 runs (8 atoms, 6 bands): 4 s (76 irreducible k-points) and 4 s (202 irreducible k-points) on 4 vCPUs (AMD EPYC).", "Together these used 12 vCPU-minutes."]}}